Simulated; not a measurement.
{"formula": "Na3AlF6", "space_group": "P2_1/c", "property": "relaxed structure and ground state", "method": {"name": "revPBE", "program": "dft", "in_general": "The crystal is relaxed with density functional theory in a plane-wave PAW code, using revPBE, a GGA functional, with spin. DFT starts from a learned potential's guess (PET-MAD or PET-OMat) where that lies near the starting structure, and from the starting structure too where the guess goes far. A few collinear magnetic orders are tried wherever a moment survives, and the relaxation keeps the starting symmetry unless such an order lowers it. All this is at 0 K, for perfectly ordered crystals, without zero-point energy, spin–orbit coupling, a Hubbard U or long-range dispersion forces."}, "structure": {"cell": {"a": 5.586, "b": 5.781, "c": 9.808, "beta": 124.64}, "sites": [["Na", "2a", 0, 0, 0], ["Na", "4e", 0.2304, 0.0495, 0.7445], ["Al", "2d", 0.5, 0, 0.5], ["F", "4e", 0.1855, 0.1738, 0.4546], ["F", "4e", 0.2701, 0.736, 0.433], ["F", "4e", 0.3903, 0.0503, 0.2849]], "relaxed_in": "revPBE", "starting_structure": "a measured one from the Crystallography Open Database", "before_relaxation": {"space_group": "P2_1/c", "cell": {"a": 5.405, "b": 5.593, "c": 9.448, "beta": 124.71}, "sites": [["Na", "2a", 0, 0, 0], ["Na", "4e", 0.2344, 0.052, 0.7482], ["Al", "2d", 0.5, 0, 0.5], ["F", "4e", 0.1785, 0.1765, 0.453], ["F", "4e", 0.2715, 0.7285, 0.4362], ["F", "4e", 0.3848, 0.0436, 0.2818]]}}, "values": {"volume_Å3_per_atom": 13.03, "density_g_per_cm3": 2.68, "formation_energy_eV_per_atom": -3.019, "band_gap_eV": 6.67, "least_direct_gap_eV": 6.7, "magnetic_order": "none"}, "measured": ["Measured at an unlisted temperature: a = 5.405 Å, b = 5.593 Å, c = 9.448 Å and β = 124.71° (Ross et al., Journal of Solid State Chemistry, 2003; COD 9012281). The relaxed volume is 11.0% larger. In the measured cell, the relaxed fractional coordinates put every atom within 0.05 Å of its measured place."], "notes_on_the_results": {"notes": ["Relaxed Na₃AlF₆: space group P2_1/c, 20 atoms in the primitive cell, 13.03 Å³ per atom, 2.68 g/cm³", "Neighbours: Na1 has 6 F (2 at 2.31 and 4 at 2.39 Å) [NaF₆ octahedron, angles 85 to 95°]. Na2 has 8 F at 2.37 to 2.99 Å [1 more F at 3.36 Å]. Al has 6 F (2 at 1.85 and 4 at 1.86 Å) [AlF₆ octahedron]. F1 has 1 Al at 1.85 Å and 4 Na (2 at 2.31 to 2.39 and 2 at 2.73 to 2.80 Å). F2 has 1 Al at 1.86 Å and 4 Na (2 at 2.39, 1 at 2.62 and 1 at 2.99 Å). F3 has 1 Al at 1.86 Å and 3 Na (1 at 2.37, 1 at 2.39 and 1 at 2.43 Å). The shortest Na–Na distance is 3.27 Å and Na–Al 3.32 Å.", "Formation energy: −3.019 eV per atom, from bcc Na (space group Im-3m), fcc Al (space group Fm-3m) and F₂ molecules.", "Magnetism: no moments survive from a start with parallel spins.", "Band gap (revPBE): 6.67 eV, indirect, from the zone-boundary point k = (0.5, 0, 0) to Γ. The least direct gap is 6.70 eV, at Γ. Here k is in the reciprocal axes of the conventional cell."]}, "run_times": {"this_calculation": ["revPBE single point, 2 runs (20 atoms): 8 s (36 k-points, spin-polarised) and 23 s (150 k-points) on 4 vCPUs.", "revPBE relaxation (20 atoms, 36 k-points, 6 steps): 18 s on 4 vCPUs (AMD EPYC).", "revPBE single point with band energies (20 atoms, 36 k-points, bands at 97 k-points): 15 s on 16 vCPUs (Intel Xeon).", "revPBE single point with band energies (20 atoms, 36 k-points, bands at 20 k-points): 7 s on 4 vCPUs (AMD EPYC).", "Together these used 7.7 vCPU-minutes."]}}